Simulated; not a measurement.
{"formula": "Mg3AlSn2", "space_group": "Cmmm", "property": "optical response and colour of a metal", "method": {"name": "r²SCAN", "program": "dft", "known_error": "In our tests on 21 metals, its reflectance near 633 nm missed the measured one by 4 percentage points in the median, but by 19 to 28 in copper, TiN and AuAl₂, and in an earlier test by 38 in VN."}, "notes": ["The spectrum is that of independent particles, without local fields or spin–orbit coupling. The free electrons' damping isn't calculated, but taken as 0.1 eV. The transitions between bands are smeared by 0.1 eV, and their lifetimes, which would smooth peaks and dips, are left out.", "A reflectance is a flat surface's at normal incidence, and the colour is that of its mirror reflection in daylight. They and ε are means over polarisations. The film is free-standing and has that mean ε, and the sunlight is AM1.5G. The sphere is far smaller than the wavelength, and a value for a range is a mean over photon energy. The dip is the lowest clear local minimum from 390 to 750 nm, and its place is only rough.", "The lowest plasmon is taken as the first energy at which ε₁ rises through zero with an ε₂ under 2, or under 5 if that zero is sharp. The strongest peak of energy loss can lie far higher. Over 8 eV ε₁ often grazes zero, so the plasmon can be many eV wide, and another zero could have counted. Its energy hasn't been tested against measurement.", "The remaining notes are on the crystal's structure and ground state.", "r²SCAN puts grey tin, the reference for Sn, about 0.1 eV per atom too far below white tin, the metal (against the real difference in Mehl et al., arXiv:2010.07168). So a metal's formation energy can be about 0.1 eV too high for each Sn atom, as our fit to measured intermetallics also finds, with a wide scatter. That changes its energy above the hull only where elemental Sn is a competing phase."], "values": {"unscreened_plasma_energy_of_free_electrons_eV": 8.44, "least_unscreened_plasma_energy_over_polarisations_eV": 7.52, "polarisation_of_plasmon_and_onset": "along b", "lowest_plasmon_eV": 13.09, "interband_onset_eV": null, "reflectance_percent": {"450 nm": 75, "550 nm": 78, "633 nm": 74, "650 nm": 72}, "permittivity_at_633_nm": {"ε1": -13, "ε2": 25}, "dip_in_reflectance": {"wavelength_nm": 740, "reflectance_percent": 61}, "interband_ε2": {"0.5 eV": 43, "0.75 eV": 30, "1 eV": 39, "1.25 eV": 35, "1.5 eV": 20, "2 eV": 26, "3 eV": 15, "5 eV": 2.2}, "plasmonic_quality_−ε1/ε2_at_633_nm": 0.53, "colour_CIELAB": {"L*": 90, "a*": 0, "b*": 1, "C*": 1}, "sunlight_absorbed_by_an_opaque_piece_percent": 21, "daylight_through_a_10_nm_film_percent": 14, "width_of_hyperbolic_range_eV": 0.28, "absorption_of_a_small_sphere_in_water_um2_per_um3": {"400 to 700 nm": 7.0, "700 to 1350 nm": 3.9}, "mean_interband_ε2_from_800_to_2500_nm": 32}, "structure": {"cell": {"a": 4.443, "b": 13.681, "c": 4.295}, "sites": [["Mg", "2a", 0, 0, 0], ["Mg", "4i", 0, 0.3362, 0], ["Al", "2c", 0.5, 0, 0.5], ["Sn", "4j", 0, 0.1568, 0.5]], "relaxed_in": "r²SCAN", "starting_structure": "a calculated one from the Alexandria database"}, "ground_state": {"method": "r²SCAN", "program": "dft", "energy_above_hull_meV_per_atom": 147, "magnetic_order": "none"}, "notes_on_the_results": {"notes": ["The free electrons' plasma energy is 8.44 eV (8.6 along a, 9.1 along b and 7.5 along c). The plasmon is given for light polarised along b, where the crystal conducts best. With the transitions between bands, the lowest plasmon lies at 13.09 eV, where that polarisation's ε₁ rises through zero and ε₂, with the free electrons' part, is 0.09. By axis, the lowest plasmons are: none under 8 eV along a, none under 8 eV along b and 1.61 eV along c.", "Up to 8 eV, the mean ε₂ of the transitions between bands has a local peak of 28 at 2.1 eV. For light polarised along b, the ε₂ of the transitions between bands is already over 1 at 0.3 eV, the lowest energy that is looked at, so no onset is given. A clear window, in which it stays under 1 just above the plasmon, is looked for only where the plasmon lies under 5 eV.", "At 633 nm, by axis, ε is −34 + 26i along a, −36 + 23i along b and 29 + 27i along c. Depending on the polarisation, it reflects 82% along a, 84% along b and 55% along c, a contrast of 29 points.", "Between 0.5 and 5 eV, a small sphere of it in water absorbs with its most prominent peak at 1.56 eV, where its cross-section for each volume is 13 μm² per μm³ and ε is −3.0 + 4.9i for the polarisation that absorbs most. By 5 eV that cross-section has risen further, to 69. The sphere's plasmon needs ε₁ near −3.5 and a small ε₂.", "From 1.68 eV to 1.96 eV the crystal is hyperbolic: ε₁ is negative for one polarisation and positive for another, and in both larger in size than ε₂. The loss matters least at 1.91 eV, where ε is −34 + 29i along a, −36 + 26i along b and 27 + 19i along c. Its lower end is set by the positive ε₁, and just beyond it ε is 4.4 + 4.7i along c. Its upper end is set by the positive ε₁, and just beyond it ε is 29 + 29i along c."]}, "run_times": {"this_property": ["r²SCAN single point with independent-particle optics (6 atoms, 480 k-points, 240-point k-mesh for the optics, 70 bands, k·p interpolation between the k-points): 60 s on 4 vCPUs (Intel Xeon)."]}}